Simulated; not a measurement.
{"step": "cyclo[C(CH(CH3)2)CH2CH2CH(CH3)CHCH]* → cyclo[C(CH(CH3)2)CH2CH2C(CH3)CHCH]* + H*", "face": "Ru(0001)", "about": "Part of a network of reactions for the thermal atomic layer deposition of Ru on itself. The slab was cut from the crystal at rev-vdW-DF2's lattice (a = 2.711, c = 4.276 Å), and is 6.4 Å thick, with its lowest 50% of atoms held. In rev-vdW-DF2's tests of this slab with Cl, CO and an adatom, a finer k-mesh than the energies' moved an energy of adsorption by up to 0.01 eV (0.5%), a wider cell (where the site was the same) by 0.01 eV (0.6%), and more held layers by 0.07 eV (3.3%), where the percentages are of those energies' mean size.", "method": "Plane-wave PAW DFT in our DFT code. rev-vdW-DF2 made the structures and vibrations, from starts that learned potentials proposed, and r²SCAN+rVV10, optB88-vdW and RPBE are single points on those structures. optB88-vdW is close kin to rev-vdW-DF2, so their agreement shows little, and RPBE has no dispersion, so it binds large fragments too weakly. A star marks what is adsorbed. Each fragment is alone in its cell on a clean face, where a film that grows is crowded and rough. Energies are electronic, with no zero-point energy unless they say so. The slab is Ru100, with its lowest 50 atoms held, in a cell of 1.59 nm² by 25 Å, with a dipole correction. Its k-mesh is 2×2 shifted for structures and 3×3 shifted for energies, which are extrapolated from a Gaussian smearing of 0.2 eV. Each energy had a search for lower electronic states. rev-vdW-DF2's also tested for a magnet, and the other methods have spin only where it found one. Wavenumbers are with the slab held still, so by the reduced mass the stretch of a bond to one of its atoms is too low, by up to about half where that atom is much the lighter. Reactants and products are each at their lowest found, and apart, from runs that aren't among those timed here. Atoms count as bonded within 1.22 times the sum of their covalent radii plus 0.1 Å, and hollows of different stacking aren't told apart.", "search": "The learned potential PET-MAD began 18 scans and 40 guesses with the bonds half made, and refined the lowest, which it also tried at 24 other places. Another learned potential climbed from 32 copies of the lowest tops. DFT tried 3 of the lowest paths, and a lower one may exist. Moves between sites and conformers are taken to be faster than the step. One calculator jumped between all these structures, which is the likely cause of any warning on its trajectory's energy.", "known_errors": ["Against 15 barriers of small molecules on Ru, Rh, Ir and NiAl, derived from measurements (three are those of functionals that match molecular beams, one of them RPBE), the mean absolute error was 0.41 eV (46% of the mean size) in rev-vdW-DF2, 0.50 (55%) in r²SCAN+rVV10, 0.35 (39%) in optB88-vdW and 0.16 (18%) in RPBE. On average rev-vdW-DF2 put the 7 from the gas 0.56 eV (77%) too low, the 5 splittings on the surface 0.29 eV (31%) too low and the 3 recombinations 0.28 eV (22%) too high. In rev-vdW-DF2, 29 differences between them of over 0.2 eV (0.87 on average) were 58% off, and 86% had the right sign. So rev-vdW-DF2 missed our pass mark (0.2 eV and 25%, with differences under 50% off and 85% right in sign). RPBE met it. Trends between faces are barely tested. No measured case had a halogen, a precursor or a large ligand, or was on Mo or a silicide.", "A random 162 steps were searched again on PET-MAD alone, about three times as hard and from another seed. In rev-vdW-DF2 its top was over 0.1 eV lower (about 14% of a typical barrier) in 24, and that much higher in 11. Only 10 of the lower ones were converged saddles that lead to the products, and those were at most 0.5 eV lower.", "As a test of the program alone, VASP made r²SCAN+rVV10 single points on the same structures for 1099 steps of smaller fragments without spin. Its barriers differed from our DFT code's by a mean 0.004 eV (0.6% of their mean size), and by at most 0.03."], "outcome": "The top is a saddle that was converged on DFT's forces, with a negative curvature along its mode. DFT relaxations from its two sides gave the structures before and after it. Those could stop at 0.05 eV/Å, so either may be a shelf and no true minimum.", "top_above_the_reactants_eV": {"rev-vdW-DF2": 0.62, "r²SCAN+rVV10": 0.64, "optB88-vdW": 0.68, "RPBE": 0.59, "range": "0.09 eV, 14% of their mean size (0.06 eV without RPBE)"}, "reaction_energy_eV": {"rev-vdW-DF2": -0.14, "r²SCAN+rVV10": -0.2, "optB88-vdW": -0.04, "RPBE": 0.0, "range": "0.20 eV, of values near zero (0.16 eV without RPBE)", "signs": "too near zero to tell"}, "rates": {"about": "By transition-state theory, at kT/h over the highest in free energy of the top and the two sides, with no tunnelling, diffusion or count of equivalent paths. Where two fragments meet, a constant is per site, and is to be multiplied by both coverages. The adsorbate's atoms vibrate harmonically on a rigid slab, with imaginary modes and those under 50 cm⁻¹ raised to that, which understates the entropy of what is loosely bound.", "°C": [200, 300, 400], "forward": {"rev-vdW-DF2_zero_point_change_to_the_top_eV": -0.11, "rev-vdW-DF2_prefactor_over_the_top_at_300_°C_per_s": "2.3e+13", "log10_rate_constant_per_s": {"rev-vdW-DF2": [7.8, 8.9, 9.6], "r²SCAN+rVV10": [7.6, 8.7, 9.4], "optB88-vdW": [7.2, 8.4, 9.2], "RPBE": [8.2, 9.2, 9.9], "range": [1.0, 0.8, 0.7], "range_without_RPBE": [0.6, 0.5, 0.4]}}, "backward": {"rev-vdW-DF2_zero_point_change_to_the_top_eV": 0.02, "rev-vdW-DF2_prefactor_over_the_top_at_300_°C_per_s": "1.7e+13", "log10_rate_constant_per_s": {"rev-vdW-DF2": [4.8, 6.3, 7.4], "r²SCAN+rVV10": [3.9, 5.6, 6.8], "optB88-vdW": [5.3, 6.7, 7.7], "RPBE": [6.6, 7.8, 8.6], "range": [2.7, 2.2, 1.8], "range_without_RPBE": [1.4, 1.1, 0.9]}}}, "in_rev-vdW-DF2": {"apart": {"cyclo[C(CH(CH3)2)CH2CH2CH(CH3)CHCH]*": "C to 1 Ru (×2); C to 3 Ru; H to 1 Ru", "cyclo[C(CH(CH3)2)CH2CH2C(CH3)CHCH]*": "C to 1 Ru (×3); C to 2 Ru; H to 1 Ru", "H*": "H to 3 Ru"}, "along_the_path": {"before": {"eV_against_the_top_on_the_structures_mesh": -0.45, "parting_C5–H6_Å": 1.15, "bonded": "H to 1 Ru; C to 1 Ru (×3)"}, "top": {"eV_against_the_top_on_the_structures_mesh": 0.0, "parting_C5–H6_Å": 1.45, "bonded": "C to 1 Ru (×3); H to 1 Ru (×2); C to 2 Ru"}, "after": {"eV_against_the_top_on_the_structures_mesh": -0.47, "parting_C5–H6_Å": 2.35, "bonded": "C to 1 Ru (×3); H to 3 Ru; C to 2 Ru; H to 1 Ru"}}, "at_the_top": {"bonds_to_the_slab_Å": {"C5–Ru(s)": [2.31], "H6–Ru(s)": [1.72], "C7–Ru(s)": [2.29, 2.43], "C9–Ru(s)": [2.19], "C11–Ru(s)": [2.28], "H24–Ru(s)": [1.97]}, "own_bonds_Å": {"C1–C5": 1.52, "C5–C7": 1.47, "C7–C9": 1.47, "C9–C11": 1.43, "C11–C12": 1.53, "C12–C14": 1.54, "C12–C18": 1.53, "C11–C22": 1.52, "C5–C25": 1.53, "C22–C25": 1.52}, "bader_charge_e": -0.28, "bader_charges_e": {"C1": 0.02, "C5": -0.06, "C7": -0.19, "C9": -0.13, "C11": -0.1, "C12": 0.07, "C14": 0.02, "C18": 0.0, "C22": 0.03, "C25": 0.05}, "work_function_eV": {"clean": 5.29, "with_it": 4.23}, "d_band_centre_of_the_bonded_atoms_when_clean_eV": -1.46, "largest_move_of_a_slab_atom_Å": 0.17, "wavenumbers_cm-1": "723i 46 61 72 98 119 154 185 189 220 232 242 249 308 318 343 368 414 438 470 496 532 587 623 653 704 741 831 847 851 893 901 921 932 959 979 1021 1037 1042 1080 1096 1097 1110 1155 1193 1213 1238 1249 1262 1291 1315 1337 1345 1360 1364 1371 1390 1408 1413 1425 1429 1430 1443 1445 1718 2485 2741 2771 2806 2893 2901 2926 2951 2957 2959 2961 2987 2993 2995 3006 3014", "structure_Å": "C1 0.00 0.00 3.12; H2 1.03 -0.39 3.17; H3 -0.40 0.07 4.14; H4 -0.61 -0.73 2.56; C5 -0.04 1.37 2.46; H6 1.01 1.17 1.48; C7 -1.37 1.80 1.99; H8 -2.17 1.04 2.16; C9 -1.81 3.19 2.14; H10 -2.85 3.33 2.43; C11 -0.88 4.25 2.36; C12 -1.45 5.50 3.04; H13 -2.34 5.83 2.45; C14 -1.94 5.17 4.46; H15 -2.34 6.08 4.95; H16 -1.12 4.79 5.09; H17 -2.74 4.42 4.45; C18 -0.47 6.67 3.11; H19 0.09 6.83 2.16; H20 0.29 6.54 3.89; H21 -1.00 7.62 3.31; C22 0.54 3.86 2.76; H23 0.91 4.56 3.53; H24 1.34 4.02 1.97; C25 0.67 2.44 3.29; H26 0.21 2.40 4.30; H27 1.73 2.18 3.41; Ru(s) -0.03 1.51 0.16; Ru(s) -2.75 1.50 0.01; Ru(s) -1.37 3.98 0.15; Ru(s) 1.38 3.93 0.00"}}, "notes": ["Whatever has over nine atoms other than H is in a wider cell than the rest. Each energy is taken against its own cell's clean slab."], "run_times": ["a search for a fragment's poses with the learned potential PET-MAD (127 atoms): 360 s on 16 vCPUs (AMD EPYC).", "a search for a step's saddles with the learned potential PET-MAD (127 atoms): 1,089 s on 16 vCPUs (AMD EPYC).", "rev-vdW-DF2 search for a saddle and its ends in our DFT code, with the learned potential PET-MAD choosing the steps (127 atoms): 1,396 s on 16 vCPUs (AMD EPYC).", "rev-vdW-DF2 relaxation of a slab in our DFT code (100 atoms): 82 s on 16 vCPUs (AMD EPYC).", "rev-vdW-DF2 single point on a slab in our DFT code, with a search for lower electronic states, 3 runs (100 to 127 atoms): 47 to 779 s each on 16 vCPUs (AMD EPYC).", "r²SCAN+rVV10 single point on a slab in our DFT code, with a search for lower electronic states, 2 runs (100 to 127 atoms): 266 to 333 s each on 16 vCPUs (AMD EPYC).", "optB88-vdW single point on a slab in our DFT code, with a search for lower electronic states, 2 runs (100 to 127 atoms): 78 to 111 s each on 16 vCPUs (AMD EPYC).", "RPBE single point on a slab in our DFT code, with a search for lower electronic states, 2 runs (100 to 127 atoms): 54 to 88 s each on 16 vCPUs (AMD EPYC).", "searches for saddles and their ends with a learned potential, and not DFT (127 atoms): 18 s on one shared H100.", "rev-vdW-DF2 force constants of an adsorbate by finite differences in our DFT code, 5 runs (127 atoms): 988 to 1,539 s each on 16 vCPUs (AMD EPYC)."]}